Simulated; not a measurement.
{"formula": "Ti3NbV2(PO4)6", "space_group": "R3", "property": "orbital make-up of the electronic states", "method": {"name": "r²SCAN+U (U = 1.4 eV on Ti and 1 eV on V), with Löwdin's projections of the states", "program": "our DFT code", "known_error": "In our tests on eleven compounds of Cr to Ni, VASP's U, which acts on other orbitals than our DFT code's, gave the d states 1 to 9 points more of the valence edge, in one made the lowest empty state another band's, and moved the d states' centre up by up to 0.4 eV and the anion's p down by up to 0.6 in the five where those were compared, while another choice of orbitals often changes a share by 10 to 60% of itself."}, "notes": ["Our DFT code projects the states on free atoms' orbitals, made orthogonal by Löwdin's method, and our own script averages over energy, so counts and shares are approximate.", "A shell's centre is the mean energy of the middle 80% of its filled states, over all its element's atoms, and its marks are the means around their 10% and 90% points. Its count includes its share of the bonds, so a formally empty shell has one too.", "What a shell has below the lowest energy that is counted, as in the 2s bands of N, O and F, is left out, so its count can be short.", "Energies are from the valence-band top, and states are counted down to −12 eV. A shell may have gaps between its marks, so its centre is a mean and needn't be a level. Weight in a distant band can pull a mark far out, and the centre too.", "The U lowers the filled states of the shell that it acts on and raises the empty ones, so these figures depend on its size.", "The shares of the highest filled and the lowest empty state are means over any states that are degenerate with them. Those within 0.3 eV can differ, since a flatter band nearby can outweigh that state.", "The rest of the states lies in shells that aren't named, such as most elements' outer s, or in no orbital, as between the atoms. Most metals' empty p shells aren't projected on, so their neighbours' counts and shares take in part of that weight.", "The remaining notes are on the crystal's structure and ground state.", "In our tests on oxides, the gap in r²SCAN with a U missed measured ones by 0.5 eV on average, and was about as often too wide as too narrow.", "r²SCAN+U can choose the wrong magnetic order, or give one to a crystal that really has none."], "caution": "The crystal's structure or ground state is in some doubt; see the notes after the results.", "structure": {"cell": {"a": 8.713, "c": 20.667}, "sites": [["Ti", "3a", 0, 0, 0], ["Ti", "3a", 0, 0, 0.2133], ["Ti", "3a", 0, 0, 0.4976], ["Nb", "3a", 0, 0, 0.7119], ["V", "3a", 0, 0, 0.3564], ["V", "3a", 0, 0, 0.8581], ["P", "9b", -0.0004, 0.7029, 0.6033], ["P", "9b", 0.0008, 0.294, 0.1062], ["O", "9b", 0.01, 0.8166, 0.6639], ["O", "9b", -0.001, 0.2002, 0.1679], ["O", "9b", 0.0215, 0.8327, 0.2816], ["O", "9b", 0.0126, 0.18, 0.7786], ["O", "9b", 0.1417, 0.4616, 0.7121], ["O", "9b", 0.1397, 0.6744, 0.2106], ["O", "9b", 0.1647, 0.6834, 0.5987], ["O", "9b", 0.1633, 0.4808, 0.0984]], "relaxed_in": "r²SCAN+U (U = 1.4 eV on Ti and 1 eV on V)", "starting_structure": "a calculated one from the Materials Project"}, "values": {"filled_shells": {"Ti 3d": {"electrons_per_atom": 2.1, "centre_eV": -3.61, "lower_mark_eV": -8.5, "upper_mark_eV": 0.0}, "Nb 4d": {"electrons_per_atom": 2.6, "centre_eV": -7.3, "lower_mark_eV": -11.1, "upper_mark_eV": -3.3}, "V 3d": {"electrons_per_atom": 3.4, "centre_eV": -1.21, "lower_mark_eV": -5.9, "upper_mark_eV": -0.4}, "P 3p": {"electrons_per_atom": 1.0, "centre_eV": -7.8, "lower_mark_eV": -9.1, "upper_mark_eV": -5.0}, "O 2p": {"electrons_per_atom": 5.0, "centre_eV": -5.58, "lower_mark_eV": -9.1, "upper_mark_eV": -3.2}}, "shares_within_0.3_eV_of_the_valence_band_top_percent": {"Ti 3d": 80, "O 2p": 11, "Nb 4d": 3, "V 3d": 1, "P 3p": 1, "the rest": 4}, "shares_within_0.3_eV_of_the_conduction_band_bottom_percent": {"Nb 4d": 66, "O 2p": 18, "Ti 3d": 5, "V 3d": 3, "P 3p": 1, "the rest": 6}, "shares_of_the_highest_filled_state_percent": {"Ti 3d": 82, "O 2p": 11, "P 3p": 1, "Nb 4d": 1, "V 3d": 1, "the rest": 3}, "shares_of_the_lowest_empty_state_percent": {"Nb 4d": 63, "O 2p": 20, "Ti 3d": 8, "V 3d": 1, "P 3p": 1, "the rest": 7}}, "ground_state": {"method": "r²SCAN+U", "program": "our DFT code", "energy_above_hull_meV_per_atom": 23, "magnetic_order": "antiferromagnetic", "kind_of_order_is_decided_in_this_method": false}, "notes_on_the_results": {"notes": ["The remaining notes are on the crystal's structure and ground state.", "The magnetic order is undecided, since the states that were compared may fill their orbitals differently.", "The pattern of the opposed spins is in doubt, since the order that was lowest in rougher runs seems to lack a change of structure by which the ground state gained.", "Against the structure on which the magnetic orders were first compared, the lowest one's relaxation shifts atoms by up to 0.13 Å.", "The electrons with a U may settle in several states, and this is the lowest that a search found in this cell."]}, "run_times": {"this_property": ["Our DFT code, r²SCAN+U single point with density of states (72 atoms, 48 k-points, 256-point k-mesh for the density of states, spin-polarised): 52 min on 16 vCPUs (AMD EPYC)."]}}